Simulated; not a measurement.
{"formula": "Ga2Se3", "space_group": "Cc", "property": "vacancy", "of": {"defect": "Ga vacancy", "site": ["Ga", "4a", 0, 0.085, 0], "charge": 0}, "method": {"name": "r²SCAN supercell, relaxed in a fixed cell", "program": "our DFT code", "known_error": "In 25 pure metals the vacancy's energy was 0.3 eV from the measured one on average and up to 1.1 eV off, and five vacancies other than O's in compounds with a gap were 0.2 to 1.1 eV too low; no alloy or metallic compound was checked, and of magnetic compounds only two oxides, whose O vacancies were 0.3 and 0.9 eV too high."}, "notes": ["It is in a supercell of 60 atoms that repeats every 11.8 Å.", "In the compound the chemical potential of Ga is at most its element's, and wherever it is lower, the vacancy costs less by as much.", "This functional tends to spread holes that may really be localised, with a distortion and a deep level, and no starting structure was made to localise a single one.", "Only the neutral defect was calculated, though in a crystal with a gap a charged one may cost less.", "An element's sites are numbered in the order in which the structure lists them.", "The remaining notes are on the crystal's structure and ground state.", "The gap in r²SCAN is typically 20 to 30% too narrow, by our tests."], "caution": "The crystal's structure or ground state is in some doubt; see the notes after the results.", "structure": {"cell": {"a": 6.727, "b": 11.829, "c": 6.696, "beta": 108.6}, "sites": [["Ga", "4a", 0, 0.085, 0], ["Ga", "4a", 0.032, 0.2514, 0.5036], ["Se", "4a", 0.1342, 0.4146, 0.3631], ["Se", "4a", 0.145, 0.2565, 0.8898], ["Se", "4a", 0.1617, 0.0782, 0.3849]], "relaxed_in": "r²SCAN", "starting_structure": "a measured one from the Crystallography Open Database"}, "values": {"formation_energy_with_its_atom_put_in_its_element_eV": 3.28, "the_same_with_no_atom_moved_eV": 4.47, "element_as": "α-Ga (space group Cmce)", "change_of_net_moment_muB": 0.9}, "ground_state": {"method": "r²SCAN", "program": "our DFT code", "energy_above_hull_meV_per_atom": 0, "magnetic_order": "none"}, "notes_on_the_results": {"notes": ["Of the sites that DFT relaxed, the cheapest is Ga1.", "Relaxing moves the nearest atoms: 4 Se by between 0.80 Å inwards and 0.17 Å outwards. The only distance that shortens by 0.4 Å or more, to under 3.6 Å, is Se–Se, from 4.11 to 2.41 Å.", "The crystal's gap in r²SCAN is 1.62 eV, and the vacancy leaves 1.0 holes in the valence band or near it.", "A learned potential (PET-OMat) gave DFT its first guesses. It also pushed the atoms around this vacancy to look for other minima, and the lowest that it reached in that way led DFT to a higher form. From the undistorted crystal, DFT reached the same energy. Eight further starting structures for DFT had a new bond between two of the vacancy's anions. Those gave no clearly lower form. Also relaxed: Ga2 from the undistorted crystal, 0.19 eV higher (its largest move is Se's 0.84 Å and its shortest new contact is Se–Se at 2.40 Å); Ga2 from its first guess, 0.33 eV higher (its largest move is Se's 1.59 Å and its shortest new contact is Se–Se at 2.44 Å); Ga1 from a pushed guess, 0.34 eV higher (its largest move is Se's 1.57 Å and its shortest new contact is Se–Se at 2.43 Å); Ga2 from a starting structure with bonded anions, 0.37 eV higher; Ga2 from a starting structure with bonded anions, 0.68 eV higher.", "The remaining notes are on the crystal's structure and ground state.", "Only estimates put some other structures of this formula higher, so one may still be lower. They rest partly on a stored DFT result in VASP's r²SCAN, shifted by a fit to the scale of our DFT code's r²SCAN, and partly on a structure that a learned potential relaxed, and DFT didn't."]}, "run_times": {"this_property": ["The learned potential PET-OMat, relaxations of a supercell with a vacancy (59 atoms, 2 defect positions): 65 s on 16 vCPUs (AMD EPYC).", "Our DFT code, r²SCAN relaxation in a fixed cell, 29 runs (6 k-points): from 53 s (60 atoms, 5 steps) to 6.9 min (59 atoms, spin-polarised, 6 steps) on 16 vCPUs, summing to 88 min.", "Our DFT code, r²SCAN single point, 31 runs (59 atoms, spin-polarised): from 56 s to 4.0 min (both of those: 6 k-points) on 16 vCPUs, summing to 51 min.", "Our DFT code, r²SCAN single point, 2 runs (10 atoms): 8 s (36 k-points) and 12 s (72 k-points) on 4 vCPUs (AMD EPYC).", "Together these used 37 vCPU-hours.", "Its runs, timed or not, include those on the perfect crystal, but not any shared ones behind its element's energy."]}}